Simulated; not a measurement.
{"formula": "Ca4Al6O12(SO4)", "space_group": "I-43m", "property": "Pockels effect", "method": {"name": "r²SCAN perturbation theory for χ⁽²⁾, the Raman tensors, the Born charges and the vibrations at Γ, in a clamped cell at 0 K and at low optical frequency", "program": "The DFT code, with our own scripts for combining those by Veithen, Gonze and Ghosez's formula", "known_error": "In our tests of χ⁽²⁾, from which the electrons' part follows, on 17 crystals with gaps over 1.5 eV in r²SCAN, a main entry was typically 15% from the one measured with infrared light and at worst 3 times it, in NaNO₂, and small entries were far rougher."}, "notes": ["The electrons' response keeps r²SCAN's own gap, which is about 5.4 eV on its k-mesh, though a mesh can miss the band edges. The electrons' part of r doesn't rest on the vibrations, and is given for its own best directions.", "The remaining notes are on the crystal's structure and ground state.", "The gap in r²SCAN is typically 20 to 30% too narrow, by our tests."], "caution": "Some of these results are doubtful; see the notes after them.", "values": {"largest_r_pm_per_V": null, "largest_n3r_pm_per_V": null, "largest_n3r_over_the_permittivity_along_the_field_pm_per_V": null, "largest_electrons_part_pm_per_V": 0.26, "refractive_index": 1.599}, "measured": ["Measured on Ca4Al6O12SO4 (phase not stated): refractive index 1.568 (at 589 nm, only one index listed).", "Measured on Ca4Al6(SO4)O12 (ye'elimite, I4132): refractive index 1.568 (at 589 nm).", "Measured on Ca4Al6O12(SO4) (cubic, distorted sodalite type, I4132): refractive index 1.569 (at 589 nm)."], "structure": {"cell": {"a": 9.083}, "sites": [["Ca", "8c", 0.1873, 0.1873, 0.1873], ["Al", "12d", 0.25, 0.5, 0], ["S", "2a", 0, 0, 0], ["O", "8c", 0.4058, 0.4058, 0.4058], ["O", "24g", 0.1463, 0.1463, 0.4289]], "relaxed_in": "r²SCAN", "starting_structure": "a calculated one from the Materials Project"}, "ground_state": {"method": "r²SCAN", "program": "dft", "energy_above_hull_meV_per_atom": 37, "magnetic_order": "none"}, "notes_on_the_results": {"notes": ["No r is given. A vibration at Γ is imaginary, at 103i cm⁻¹, so in r²SCAN the crystal would distort, unless zero-point motion or heat holds it. The ions' response is given only at a minimum. That vibration's kinetic energy is 94% O. Moving the atoms along the vibration at 103i cm⁻¹ would lower the space group to I-4, R3 or Cm, or further, depending on how its components are combined.", "The remaining notes are on the crystal's structure and ground state.", "Another structure of this formula, one from the Materials Project in space group Aem2, lies 28 meV per atom below the crystal."]}, "run_times": {"this_property": ["r²SCAN DFPT Raman tensors and χ⁽²⁾ with their ground state (27 atoms, 2×2×2 k-mesh, 3×3×3 k-mesh for the density and further k-points of its own for the field's response): 48 s on 16 vCPUs (Intel Xeon).", "r²SCAN DFPT Γ-point phonons, permittivity and Born charges with their ground state (27 atoms, 3×3×3 k-mesh, further k-points of its own for the field's response): 81 s on 16 vCPUs (Intel Xeon).", "Together these used 34 vCPU-minutes."]}}